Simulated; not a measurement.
{"formula": "ZrIrZn", "space_group": "Cmcm", "property": "electric field gradients and quadrupole couplings", "method": {"name": "r²SCAN", "program": "dft", "known_error": "These runs use's own PAW data, which differ from the ground state's."}, "notes": ["The gradients are for atoms at rest. Vzz is the tensor's principal value of largest size. A coupling is the size of eQVzz/h, for the isotope's tabulated quadrupole moment Q (Stone, IAEA, INDC(NDS)-0833, 2021).", "Spin–orbit coupling is left out, which can move the gradients at and beside Ir. In our tests it moved some heavy elements' by next to nothing, and Bi's in Bi₂Se₃ by over half."], "caution": "Some of these results are doubtful; see the notes after them.", "structure": {"cell": {"a": 4.204, "b": 9.321, "c": 5.219}, "sites": [["Zr", "4c", 0, 0.2857, 0.25], ["Ir", "4c", 0, 0.6003, 0.25], ["Zn", "4a", 0, 0, 0]], "relaxed_in": "r²SCAN", "starting_structure": "a calculated one from the Alexandria database"}, "values": {"sites": {"Zr": {"Vzz_1e21_V_per_m2": 6.7, "asymmetry": 0.46, "isotope": "91Zr", "quadrupole_coupling_size_MHz": 28.5, "highest_NQR_line_MHz": 8.24}, "Ir": {"Vzz_1e21_V_per_m2": 2.34, "asymmetry": 0.09, "Vzz_axis": "along b (towards a neighbouring Zr)", "isotope": "191Ir", "quadrupole_coupling_size_MHz": 46.1, "highest_NQR_line_MHz": 23.1}, "Zn": {"Vzz_1e21_V_per_m2": 9.69, "asymmetry": 0.27, "isotope": "67Zn", "quadrupole_coupling_size_MHz": 28.6, "highest_NQR_line_MHz": 8.46}}}, "ground_state": {"method": "r²SCAN", "program": "dft", "energy_above_hull_meV_per_atom": 0, "magnetic_order": "none"}, "notes_on_the_results": {"notes": ["By Löwdin's projections in the DFT code, Ir's d orbitals hold 8.18 electrons, and dxy + dx²−y² − (dxz + dyz)/2 − dz² is −0.05, with z along the axis of Vzz. These counts move charge from anions to cations, so they compare only between sites with like neighbours, and to about 0.03 electron. A positive imbalance makes Vzz more positive, but uneven p orbitals, which aren't counted, often outweigh it.", "The gradient at Ir is less sure than the known error says.", "At Zr and Zn, a coarser mesh of k-points may change the gradient by up to a quarter, or by 0.04 × 10²¹ V/m² where it is small."]}, "run_times": {"this_property": ["r²SCAN single point with electric field gradients (6 atoms, 3,960 k-points): 48 s on 4 vCPUs (Intel Xeon).", "r²SCAN single point with electric field gradients on a coarser k-mesh as a check (6 atoms, 1,764 k-points): 36 s on 4 vCPUs (Intel Xeon).", "r²SCAN single point (6 atoms, 960 k-points): 26 s on 4 vCPUs (AMD EPYC).", "Together these used 7.3 vCPU-minutes."]}}